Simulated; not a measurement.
{"formula": "Cs3KIn2Cl6", "space_group": "C2/m", "property": "band gap", "method": {"name": "HSE06, without phonons or spin–orbit coupling, but for the values that name the coupling", "program": "dft", "known_error": "In our tests on 31 oxides and halides of Zn, Cd, Ga, In, Ge, Sn or Sb, HSE06's gap was nearly always narrower than the measured one, by 0.55 eV on average."}, "notes": ["HSE06's band edges were sought on its k-mesh, at points where the ground state's bands lie at or near their edges, and where its own levels pointed to a narrower gap. So a place that symmetry doesn't fix is usually taken from those bands, and is only rough.", "Coordinates of k are in the reciprocal axes of the conventional cell."], "values": {"band_gap_eV": 3.85, "gap_type": "indirect, but nearly direct", "valence_top_at": "near k = (0.13, 0, −0.26)", "conduction_bottom_at": "zone-boundary point k = (0, 0, 0.5)", "least_direct_gap_eV": 3.87, "least_direct_gap_at": "zone-boundary point k = (0, 0, 0.5)", "band_gap_with_spin_orbit_eV": 3.83}, "structure": {"cell": {"a": 8.125, "b": 14.045, "c": 8.021, "beta": 109.63}, "sites": [["Cs", "2a", 0, 0, 0], ["Cs", "4g", 0, 0.3295, 0], ["K", "2d", 0, 0.5, 0.5], ["In", "4h", 0, 0.1657, 0.5], ["Cl", "4i", 0.2485, 0, 0.7266], ["Cl", "8j", 0.2372, 0.336, 0.7207]], "relaxed_in": "r²SCAN+rVV10", "starting_structure": "a calculated one from the Alexandria database"}, "ground_state": {"method": "r²SCAN+rVV10", "program": "dft", "energy_above_hull_meV_per_atom": 98, "band_gap_eV": 3.23, "magnetic_order": "none"}, "notes_on_the_results": {"notes": ["At their nearest, the two edges' k-points lie 0.26 Å⁻¹ apart.", "The gap with spin–orbit coupling is HSE06's, less the 0.02 eV that the coupling takes from the gap in r²SCAN on this structure."]}, "run_times": {"this_property": ["HSE06 single point with band energies (12 atoms, 18 k-points, bands at 5 k-points): 22 s on 16 vCPUs (Intel Xeon).", "r²SCAN single point, 2 runs (12 atoms): 11 s (3×3×3 k-mesh) and 29 s (96 k-points) on 4 vCPUs (Intel Xeon).", "r²SCAN single point with band energies (12 atoms, 3×3×3 k-mesh, bands at 77 k-points): 13 s on 16 vCPUs (Intel Xeon).", "r²SCAN single point with band energies, 2 runs (12 atoms, 3×3×3 k-mesh): 20 s (bands at 17 k-points) and 28 s (bands at 33 k-points) on 4 vCPUs (Intel Xeon).", "r²SCAN+SOC single point with band energies (12 atoms, 3×3×3 k-mesh, with a search for the band edges over many further k-points): 26 s on 16 vCPUs (Intel Xeon).", "Together these used 22 vCPU-minutes.", "Of these, the runs added for a study of the band edges with spin–orbit coupling (methods run: r²SCAN, r²SCAN+SOC) used 16 vCPU-minutes.", "A calculation may also rest on runs that weren't added for it."]}}